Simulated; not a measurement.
{"formula": "BaCu(CO3)F2", "space_group": "Pbcm", "property": "effective masses", "method": {"name": "r²SCAN without spin–orbit coupling or phonons, as the bare bands' conductivity masses, averaged over each edge's carriers at 300 K", "program": "The DFT code and BoltzTraP2 26.3.1", "known_error": "We have no test on magnets or on bands as narrow as its electrons', whose masses depend strongly on the functional, and whose real carriers often hop as small polarons."}, "notes": ["A carrier's mass is the harmonic mean over directions.", "The distance to the next band is the least at one k-point, among the states within 0.1 eV of the edge.", "A density-of-states mass is that of one band with both spins which would hold as many carriers.", "The moments are held in their order, which a real crystal may have lost at 300 K. Another order, even of nearly the same energy, can halve or double a heavy mass.", "Values are capped at 50 mₑ. A heavier mass is only rough, and the interpolation's noise can make it far too light.", "Coordinates of k are in the reciprocal axes of the conventional cell.", "The remaining notes are on the crystal's structure and ground state.", "r²SCAN can choose the wrong magnetic order, or give one to a crystal that really has none."], "caution": "Some of these results are doubtful; see the notes after them.", "values": {"electron_mass_mₑ": 9.3, "electron_masses_by_direction_mₑ": {"along b": 3.7, "along c": 22, "along a": "over 50"}, "electron_density_of_states_mass_mₑ": 9.5, "effective_density_of_conduction_states_at_300_K_per_cm3": 7.4e+20, "conduction_bottom_at": "Γ", "distance_to_the_next_conduction_band_of_its_spin_eV": 0.0, "distance_to_the_conduction_bottom_of_the_other_spin_eV": 3.63, "hole_mass_mₑ": 2.7, "hole_masses_by_direction_mₑ": {"along a": 1.1, "along b": 5.0, "along c": "over 50"}, "hole_density_of_states_mass_mₑ": 4.4, "effective_density_of_valence_states_at_300_K_per_cm3": 2.3e+20, "valence_top_at": "zone-boundary point k = (0.5, 0, 0.5)", "distance_to_the_next_valence_band_of_its_spin_eV": 0.0, "distance_to_the_valence_top_of_the_other_spin_eV": 0.32}, "structure": {"cell": {"a": 4.91, "b": 8.52, "c": 9.536}, "sites": [["Ba", "4c", 0.2262, 0.25, 0], ["Cu", "4d", 0.256, 0.5868, 0.25], ["C", "4d", 0.2908, 0.9166, 0.25], ["O", "4d", 0.1185, 0.803, 0.25], ["O", "4d", 0.2105, 0.0577, 0.25], ["O", "4d", 0.4509, 0.3847, 0.25], ["F", "8e", 0.2604, 0.5854, 0.0495]], "relaxed_in": "r²SCAN", "starting_structure": "a measured one from the Crystallography Open Database"}, "ground_state": {"method": "r²SCAN", "program": "dft", "energy_above_hull_meV_per_atom": 0, "magnetic_order": "ferromagnetic", "kind_of_order_is_decided_in_this_method": false}, "notes_on_the_results": {"notes": ["Electrons, whose edge lies at Γ: 3.67 mₑ along b, 22.0 along c and 290 along a, with a harmonic mean of 9.33. Their density-of-states mass, that of one band with both spins which would hold as many carriers as all their valleys do, is 9.55 mₑ. At the edge's own wavevector, the next band of its spin lies 0.03 eV higher. Among the states within 0.1 eV of the edge, that vertical distance falls to zero. The other spin's edge lies about 3.63 eV higher.", "Holes, whose edge lies at the zone-boundary point k = (0.5, 0, 0.5): 1.09 mₑ along a, 5.01 along b and 240 along c, with a harmonic mean of 2.67. Their density-of-states mass, that of one band with both spins which would hold as many carriers as all their valleys do, is 4.44 mₑ. Two bands of one spin meet at the edge. The other spin's edge lies about 0.32 eV lower.", "The gap of these bands, 1.24 eV, is well under HSE06's, 3.99, but HSE06 can overstate the gaps of such compounds, so either may be the nearer.", "The remaining notes are on the crystal's structure and ground state.", "The magnetic order is undecided, since the lowest states are too close to rank with confidence.", "Without a U, the gap in r²SCAN of a compound with moments on an open d shell can be several times too narrow."]}, "run_times": {"this_property": ["r²SCAN single point with band energies, 7 runs (32 atoms, 108 k-points, spin-polarised): from 40 s (bands at 1 k-point) to 1.9 min (bands at 320 k-points) on 16 vCPUs (AMD EPYC), summing to 9.9 min.", "BoltzTraP2, band interpolation and Boltzmann transport (32 atoms, 10 bands, 496 irreducible k-points): 16 s on 4 vCPUs (AMD EPYC).", "Together these used 2.7 vCPU-hours."]}}